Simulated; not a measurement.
{"formula": "Sr2Pd4ZnSi3", "space_group": "P-4m2", "property": "relaxed structure and formation energy", "method": {"name": "r²SCAN", "program": "dft", "known_error": "On alloys and other crystals with few anions or none in our tests, it missed measured formation enthalpies by 0.05 eV per atom and volumes by 1.5% on average. Its competing phases and elements may have used any of our builds. Put on one zero, their energies agreed within 0.13 meV per atom in nine of ten, but about one magnetic run in fifty ended in another state."}, "notes": ["A learned potential took the relaxation's first steps, and DFT finished it. No distortion of lower symmetry was looked for, except any that an order of spins or orbitals brings, so the crystal may be unstable against one.", "The hull is built from a list of measured and predicted phases of these elements, in the same method. Most of those were relaxed by a learned potential and then loosely by DFT, which in a few left the potential's cell as it was.", "In our tests the cohesive energies of 22 transition metals missed by 0.4 eV per atom on average, and a compound carries its elements' errors in proportion.", "The states at the Fermi level are averaged over about 0.1 eV.", "A label such as Pd1 counts that element's sites, in the structure's order.", "Our list of phases has no other structure of this formula, so none was compared."], "structure": {"cell": {"a": 4.358, "c": 9.869}, "sites": [["Sr", "2g", 0, 0.5, 0.2522], ["Pd", "1a", 0, 0, 0], ["Pd", "1b", 0.5, 0.5, 0], ["Pd", "2g", 0, 0.5, 0.6304], ["Zn", "1c", 0.5, 0.5, 0.5], ["Si", "1d", 0, 0, 0.5], ["Si", "2g", 0, 0.5, 0.8798]], "relaxed_in": "r²SCAN", "before_relaxation": {"source": "a calculated one from the Alexandria database", "space_group": "P-4m2", "cell": {"a": 4.407, "c": 9.849}, "sites": [["Sr", "2g", 0, 0.5, 0.2519], ["Pd", "1a", 0, 0, 0], ["Pd", "1b", 0.5, 0.5, 0], ["Pd", "2g", 0, 0.5, 0.6314], ["Zn", "1c", 0.5, 0.5, 0.5], ["Si", "1d", 0, 0, 0.5], ["Si", "2g", 0, 0.5, 0.8811]]}}, "values": {"formation_energy_eV_per_atom": -0.726, "energy_above_hull_meV_per_atom": 17, "cohesive_energy_eV_per_atom": 4.27, "band_gap_eV": 0.0, "states_at_fermi_level_per_eV_per_atom": 0.49, "unenhanced_sommerfeld_coefficient_mJ_per_K2_per_mol_of_atoms": 1.16, "density_g_per_cm3": 6.65, "volume_Å3_per_atom": 18.74, "magnetic_order": "none", "dimensions_of_bonding": 3, "is_polar": false, "nearest_neighbours_Å": {"Pd–Si": 2.46, "Pd–Zn": 2.53, "Sr–Zn": 3.28}, "neighbours": {"Sr": "2 Zn at 3.28 Å, 6 Si (2 at 3.28 and 4 at 3.35 Å) and 8 Pd (4 at 3.29 and 4 at 3.31 Å) [1 more Si at 3.67 Å]", "Pd1 and Pd2": "4 Si at 2.48 Å, 4 Pd at 3.08 Å and 4 Sr at 3.31 Å", "Pd3": "3 Si (1 at 2.46 and 2 at 2.53 Å), 2 Zn at 2.53 Å and 4 Sr at 3.29 Å", "Zn": "4 Pd at 2.53 Å, 4 Si at 3.08 Å and 4 Sr at 3.28 Å", "Si1": "4 Pd at 2.53 Å, 4 Zn at 3.08 Å and 4 Sr at 3.28 Å", "Si2": "5 Pd (1 at 2.46 and 4 at 2.48 Å) and 4 Sr at 3.35 Å [1 more Sr at 3.67 Å]"}, "shortest_distances_of_other_pairs_Å": {"Si–Si": 3.89}, "lowest_mixture_of_other_formulas": [{"formula": "SrPd2Si2", "space_group": "I4/mmm", "share_of_atoms": 0.5, "formation_energy_eV_per_atom": -0.763, "structure_is_from": "the Materials Project"}, {"formula": "SrPdSi", "space_group": "P2_13", "share_of_atoms": 0.3, "formation_energy_eV_per_atom": -0.807, "structure_is_from": "the Materials Project"}, {"formula": "PdZn", "space_group": "P4/mmm", "share_of_atoms": 0.2, "formation_energy_eV_per_atom": -0.596, "structure_is_from": "the Materials Project"}], "energy_above_that_mixture_meV_per_atom": 17}, "notes_on_the_results": {"notes": ["The formation energy is relative to fcc Sr (ferromagnetic in r²SCAN, unlike the real metal; the moments lower that metal by about 8 meV per Sr atom), fcc Pd (ferromagnetic in r²SCAN, unlike the real metal; the moments lower that metal by about 10 meV per Pd atom), hcp Zn and diamond Si.", "No lower state came from starting with parallel or opposed spins."]}, "run_times": {"relaxation_and_ground_state": ["The learned potential PET-MAD, first guess at the structure, which DFT may not use (10 atoms): 12 s on 4 vCPUs (AMD EPYC).", "r²SCAN single point, 9 runs (10 atoms): from 11 s (192 k-points, light settings) to 53 s (192 k-points, spin-polarised, light settings) on 4 vCPUs (Intel Xeon), summing to 3.9 min.", "r²SCAN single point, 3 runs (20 atoms, spin-polarised, light settings): from 18 s (98 k-points) to 28 s (96 k-points) on 16 vCPUs (Intel Xeon), summing to 68 s.", "r²SCAN relaxation (10 atoms, 196 k-points, 4 steps): 22 s on 4 vCPUs (Intel Xeon).", "r²SCAN relaxation (10 atoms, 486 k-points, 5 steps): 20 s on 16 vCPUs (Intel Xeon).", "r²SCAN single point with band energies (10 atoms, 256 k-points, bands at 126 k-points): 18 s on 16 vCPUs (Intel Xeon).", "Together these used 46 vCPU-minutes."]}}